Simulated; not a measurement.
{"formula": "CaCoN", "space_group": "P4_2/mmc", "property": "infrared spectrum", "method": {"name": "r²SCAN+U (U = 2.3 eV on Co), from the harmonic vibrations at Γ and the Born charges, with those charges from Berry phases, and with the electronic permittivity in PBEsol+U (U = 3.32 eV on Co)", "program": "dft", "known_error": "In our tests of r²SCAN on 200 measured infrared and Raman lines of 41 crystals, half of the frequencies were within 1.6% and nine in ten within 7%, soft ones worst, but no intensity was compared with a measurement; none of those tests was on a magnet or was in r²SCAN+U."}, "notes": ["By symmetry, the optical modes are 2Ag + 3B1g + 4B2g + 3B3g, seen in Raman spectra alone; 5B1u + 6B2u + 5B3u, seen in infrared spectra alone; and 5Au, seen in neither.", "Only a few kinds of bond are examined in naming a mode's motion, so it may also stretch others.", "The lines are at their harmonic, transverse frequencies. Stability away from Γ wasn't calculated. Intensities are areas, averaged over directions and for a mole of the formula as it's written. A relative one has the largest as 100, and is null where symmetry forbids the line. Brackets give the direction of the field that is absorbed. Only the main shares of the kinetic energy are given.", "The remaining notes are on the crystal's structure and ground state.", "r²SCAN can choose the wrong magnetic order, or give one to a crystal that really has none."], "caution": "Some of these results are doubtful; see the notes after them.", "structure": {"cell": {"a": 3.553, "c": 7.074}, "sites": [["Ca", "2e", 0, 0, 0.25], ["Co", "2b", 0.5, 0.5, 0], ["N", "2c", 0, 0.5, 0]], "relaxed_in": "r²SCAN", "starting_structure": "a calculated one, made by putting other elements into a structure from the Materials Project or the Crystallography Open Database and relaxing it with the learned potential PET-OMat"}, "values": {"infrared_active_lines": 16, "strongest_line_cm-1": 779, "its_intensity_km_per_mol": 678, "total_intensity_km_per_mol": 2178, "highest_polar_longitudinal_frequency_cm-1": 824, "lines": [{"frequency_cm-1": 127, "symmetry": "B2u (∥ b)", "relative_intensity": 0, "raman_active": false, "kinetic_energy": "Co 81%, N 16%"}, {"frequency_cm-1": 127, "symmetry": "B1u (∥ c)", "relative_intensity": 0, "raman_active": false, "kinetic_energy": "Co 81%, N 16%"}, {"frequency_cm-1": 148, "symmetry": "Au", "relative_intensity": null, "raman_active": false, "kinetic_energy": "Co 96%"}, {"frequency_cm-1": 150, "symmetry": "B1u (∥ c)", "relative_intensity": 0, "raman_active": false, "kinetic_energy": "Co 100%"}, {"frequency_cm-1": 151, "symmetry": "B3u (∥ a)", "relative_intensity": 0, "raman_active": false, "kinetic_energy": "Co 88%"}, {"frequency_cm-1": 152, "symmetry": "Au", "relative_intensity": null, "raman_active": false, "kinetic_energy": "Co 90%"}, {"frequency_cm-1": 168, "symmetry": "B2g", "relative_intensity": null, "raman_active": true, "kinetic_energy": "Ca 97%"}, {"frequency_cm-1": 172, "symmetry": "B1g", "relative_intensity": null, "raman_active": true, "kinetic_energy": "Ca 99%"}, {"frequency_cm-1": 178, "symmetry": "B2u (∥ b)", "relative_intensity": 0, "raman_active": false, "kinetic_energy": "Ca 100%"}, {"frequency_cm-1": 181, "symmetry": "B2u (∥ b)", "relative_intensity": 0, "raman_active": false, "kinetic_energy": "Co 100%"}, {"frequency_cm-1": 210, "symmetry": "B3g", "relative_intensity": null, "raman_active": true, "kinetic_energy": "Ca 86%"}, {"frequency_cm-1": 210, "symmetry": "Ag", "relative_intensity": null, "raman_active": true, "kinetic_energy": "Ca 86%"}, {"frequency_cm-1": 217, "symmetry": "B2u (∥ b)", "relative_intensity": 21, "raman_active": false, "kinetic_energy": "Ca 58%, Co 41%"}, {"frequency_cm-1": 217, "symmetry": "B1u (∥ c)", "relative_intensity": 21, "raman_active": false, "kinetic_energy": "Ca 58%, Co 41%"}, {"frequency_cm-1": 217, "symmetry": "B3u (∥ a)", "relative_intensity": 27, "raman_active": false, "kinetic_energy": "Ca 62%, Co 38%"}, {"frequency_cm-1": 227, "symmetry": "Au", "relative_intensity": null, "raman_active": false, "kinetic_energy": "Ca 85%"}, {"frequency_cm-1": 227, "symmetry": "B3u (∥ a)", "relative_intensity": 2, "raman_active": false, "kinetic_energy": "Ca 82%, Co 18%"}, {"frequency_cm-1": 234, "symmetry": "B2g", "relative_intensity": null, "raman_active": true, "kinetic_energy": "Ca 99%"}, {"frequency_cm-1": 274, "symmetry": "B2g", "relative_intensity": null, "raman_active": true, "kinetic_energy": "N 96%"}, {"frequency_cm-1": 295, "symmetry": "B3g", "relative_intensity": null, "raman_active": true, "kinetic_energy": "N 71%, Ca 29%"}, {"frequency_cm-1": 298, "symmetry": "Ag", "relative_intensity": null, "raman_active": true, "kinetic_energy": "N 86%"}, {"frequency_cm-1": 310, "symmetry": "B3g", "relative_intensity": null, "raman_active": true, "kinetic_energy": "Ca 85%"}, {"frequency_cm-1": 362, "symmetry": "Au", "relative_intensity": null, "raman_active": false, "kinetic_energy": "N 56%, Co 42%"}, {"frequency_cm-1": 370, "symmetry": "B3u (∥ a)", "relative_intensity": 6, "raman_active": false, "kinetic_energy": "Co 82%"}, {"frequency_cm-1": 371, "symmetry": "B1g", "relative_intensity": null, "raman_active": true, "kinetic_energy": "N 99%"}, {"frequency_cm-1": 381, "symmetry": "Au", "relative_intensity": null, "raman_active": false, "kinetic_energy": "Co 57%, N 41%"}, {"frequency_cm-1": 384, "symmetry": "B2u (∥ b)", "relative_intensity": 10, "raman_active": false, "kinetic_energy": "N 89%"}, {"frequency_cm-1": 385, "symmetry": "B1u (∥ c)", "relative_intensity": 11, "raman_active": false, "kinetic_energy": "N 89%"}, {"frequency_cm-1": 389, "symmetry": "B3u (∥ a)", "relative_intensity": 24, "raman_active": false, "kinetic_energy": "N 74%, Co 23%"}, {"frequency_cm-1": 769, "symmetry": "B2g", "relative_intensity": null, "raman_active": true, "kinetic_energy": "N 100%", "motion": "stretches Co–N"}, {"frequency_cm-1": 779, "symmetry": "B2u (∥ b)", "relative_intensity": 100, "raman_active": false, "kinetic_energy": "N 82%, Co 18%", "motion": "stretches Co–N"}, {"frequency_cm-1": 781, "symmetry": "B1u (∥ c)", "relative_intensity": 98, "raman_active": false, "kinetic_energy": "N 82%, Co 18%", "motion": "stretches Co–N"}, {"frequency_cm-1": 804, "symmetry": "B1g", "relative_intensity": null, "raman_active": true, "kinetic_energy": "N 100%", "motion": "stretches Co–N"}]}, "ground_state": {"method": "r²SCAN", "program": "dft", "energy_above_hull_meV_per_atom": 0, "magnetic_order": "antiferromagnetic"}, "notes_on_the_results": {"notes": ["In r²SCAN the gap is under 0.3 eV, so the crystal was relaxed again in r²SCAN+U, with a U of 2.3 eV on Co. These results are for that crystal, and the structure that is given is the one from which it began. The new cell is 3.4% larger, with the space group Pnna, and its gap on the k-mesh is 0.61 eV. Any axes, sites and symmetries in these results are that group's. HSE06 gave no electronic permittivity. The response to a field didn't converge with the k-points of our usual mesh, and no finer one was run. So PBEsol stood in for HSE06, with a U of 3.32 eV on Co. In our tests PBEsol+U's value was 8 to 34% above HSE06's in seven magnets, and 81% in one with a narrow gap, so it doesn't compare well with another crystal's in HSE06.", "The second strongest line, at 781 cm⁻¹, is 98% as strong as the strongest, so a small error could make them change places.", "The Born charges, as means over directions and each element's atoms, are 2.47 for Ca, −0.05 for Co and −2.42 for N. A line's dipole needn't follow from the mean Born charges, since their principal values run from −1.36 to 2.38 for Co and from −4.26 to −1.37 for N.", "The remaining notes are on the crystal's structure and ground state.", "Calculated moments can open a gap as narrow as this crystal's in one that is really a metal, as r²SCAN's do in TaSe₂, though a real gap may also be wider."]}, "run_times": {"this_property": ["r²SCAN+U single point, 6 runs (12 atoms, spin-polarised): from 11 s (64 k-points) to 36 s (72 k-points) on 4 vCPUs (AMD EPYC), summing to 1.9 min.", "r²SCAN+U single point (12 atoms, 256 k-points, spin-polarised): 24 s on 16 vCPUs (AMD EPYC).", "r²SCAN+U search for the lowest filling of the orbitals, 3 runs (12 atoms, spin-polarised, light settings): from 17 s to 89 s (both of those: 3×3×3 k-mesh) on 4 vCPUs (AMD EPYC), summing to 2.8 min.", "r²SCAN+U relaxation, 4 runs (12 atoms, spin-polarised): from 16 s (96 k-points, 3 steps) to 25 s (200 k-points, 2 steps) on 16 vCPUs (AMD EPYC), summing to 81 s.", "r²SCAN+U single point with band energies, 2 runs (12 atoms, 200 k-points, spin-polarised): 14 s (bands at 209 k-points) and 14 s (bands at 5 k-points) on 16 vCPUs (AMD EPYC).", "r²SCAN+U finite-difference Γ-point phonons with their ground state (12 atoms, 200 k-points, spin-polarised): 16 min on 16 vCPUs (AMD EPYC).", "r²SCAN+U single point with Berry-phase polarisation, 10 runs (12 atoms, 294 k-points, spin-polarised): 23 s to 1.7 min each on 16 vCPUs (AMD EPYC), summing to 13 min.", "HSE06 single point (12 atoms, 54 k-points, spin-polarised): 8.2 min on 16 vCPUs (AMD EPYC).", "HSE06 DFPT permittivity and Born charges with their ground state (12 atoms, 54 k-points, spin-polarised): 22 min on 32 vCPUs (AMD EPYC).", "PBEsol+U single point, 5 runs (12 atoms, spin-polarised): from 10 s (36 k-points, light settings) to 32 s (200 k-points) on 4 vCPUs (AMD EPYC), summing to 93 s.", "PBEsol+U search for the lowest filling of the orbitals, 2 runs (12 atoms, 3×3×3 k-mesh, spin-polarised, light settings): 9 to 33 s each on 4 vCPUs (AMD EPYC).", "PBEsol+U single point with band energies (12 atoms, 200 k-points, bands at 209 k-points, spin-polarised): 20 s on 16 vCPUs (AMD EPYC).", "PBEsol+U single point with band energies (12 atoms, 200 k-points, bands at 5 k-points, spin-polarised): 33 s on 4 vCPUs (AMD EPYC).", "PBEsol+U DFPT permittivity and Born charges with their ground state (12 atoms, 200 k-points, further k-points of its own for the field's response, spin-polarised): 7.3 min on 16 vCPUs (AMD EPYC).", "Together these used 25 vCPU-hours."]}}